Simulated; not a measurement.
{"film": "amorphous La₂Si₂O₇", "guest": "La", "method": "Plane-wave PAW DFT in our DFT code, at Γ, in fixed periodic cells with one added atom of the guest. Many starts were proposed by a learned potential, and r²SCAN found every structure here, with a cutoff of 330 eV, coarse grids and a held total spin. Energies are single points at those structures, with a free spin and the program's search for lower electronic states, in r²SCAN, r²SCAN+rVV10 and PBEsol at 570 eV, and in HSE06 and DD-PBE0 at 510 eV. (The cutoffs are smooth, and the program's warnings quote their upper ends, 10% higher.) Another method may prefer another site, spin or path than r²SCAN's. DD-PBE0 is PBE0 with 1/ε∞ of exact exchange, here 0.31. A full shell with a wide gap was tested for a magnetic state only in r²SCAN. There is no spin–orbit coupling, and no thermal or zero-point term. A cell's highest filled and lowest empty Kohn–Sham levels are given where they lie at the guest, shifted for its images, which can put them outside the gap.", "cells": "The film is modelled by 6 periodic cells, with no surface, which were chosen from 8 for a low energy, a wide gap and few dangling bonds. First the learned potential PET-MAD-S 1.6 quenched them from the melt at a median rate of about 70 K/ps, with springs to keep hot anions from pairing. r²SCAN, in an earlier build of our DFT code, then aged each by keeping whichever of over 100 local disturbances lowered it, and r²SCAN+rVV10 relaxed it to zero stress. This record uses 2 of them.", "check_against_measurements": "We found no measured energy of solution or charge level to check these against. Ten ions' bonds in silica, two silicate glasses and As₂Se₃ were a mean of 3.7% from those in X-ray absorption, and mostly too long, which missed our mark of 3%. The measured ions have compensating charges nearby, which these lack, and six are in a glass of another composition.", "known_errors": "Cells scatter by a median 0.14 eV, and in 10 trials another seed's first search moved the stablest energy by a mean of 0.15 eV (each about 6% of a typical one), and at worst by 0.65 eV. In cells four times as large, 9 energies at charge +1 moved by a mean of 0.02 eV (about 1%), 16 at +2 by 0.10 eV (2%), and 10 at higher charges by 0.25 eV (5%), and at worst by 0.53 eV. About a tenth of charged sites have a potential that is centred away from the guest, and can be further off. VASP's r²SCAN, at the same structures, differed from 21 energies of solution by a mean of 0.04 eV (1.5%). A search twice as hard found a site over 0.1 eV lower for 16 of 81 charges, and ended that much higher for 3. Real films have rarer and deeper sites, and other defects, than a few small cells do, and their density may differ.", "film_alone": {"atoms_in_a_cell": {"La": 20, "O": 70, "Si": 20}, "density_g_per_cm3": 4.71, "r²SCAN_permittivity_at_Γ_as_a_median_of_three_cells": {"static": 13.55, "optical": 3.24}, "gap_at_Γ_eV": {"r²SCAN": 4.78, "r²SCAN+rVV10": 4.72, "PBEsol": 4.19, "HSE06": 6.01, "DD-PBE0": 7.32}}, "definitions": "An energy of solution is that of moving one atom from its own crystal (fcc La, relaxed in each semilocal method on a dense mesh), or from the vacuum, to the lowest site found in a cell. Any electrons go to or from the middle of that method's gap. A real contact sets another Fermi level, and each eV higher adds the charge × 1 eV, so a negative energy needn't mean that the metal dissolves. A charge is the whole cell's, and needn't be the guest's oxidation state. Its images are corrected by Kumagai and Oba's scheme. Charges from 0 to +3 were tried. A learned potential relaxed over 100 starts in a cell, in its voids and its bonds, and at each charge r²SCAN relaxed the lowest few and some others. In cell 1 r²SCAN also started from low sites found there for In, Ru and Au. In cell 2 r²SCAN also started from low sites found there for Ir, Au and In. The guest replaces no atom, so a slow reaction with the film could end lower. A charge has values only if r²SCAN leaves no loose electron, hole or spin in the film in at least half of the cells, though the film's own bonds may take up or give a pair of electrons. A level under 0 or over the gap lies in a band. Two of the film's atoms count as bonded up to 0.33 Å over their covalent radii's sum, unless both are Si, Ge, B or P and they share two or more N, O or C neighbours. A bond is listed as broken or made only if their distance also changes by over 0.5 Å, and a metal's contacts with metals, Si or Ge aren't listed.", "stablest_charge_at_mid-gap": {"r²SCAN": "+3", "r²SCAN+rVV10": "+3", "PBEsol": "+3", "HSE06": "+3", "DD-PBE0": "+3"}, "its_mean_energy_of_solution_eV": {"from_its_crystal": {"r²SCAN": -4.83, "r²SCAN+rVV10": -5.2, "PBEsol": -4.5}, "from_the_free_atom": {"r²SCAN": -8.76, "r²SCAN+rVV10": -9.42, "PBEsol": -9.25, "HSE06": -8.78, "DD-PBE0": -9.14}}, "references'_moments_μB": {"the_free_atom": {"r²SCAN": 3.0, "r²SCAN+rVV10": 3.0, "PBEsol": 1.0, "HSE06": 1.0, "DD-PBE0": 1.0}}, "mean_charge_levels_over_the_valence_edge_eV": {"r²SCAN": {"+3/+1": 3.71}, "r²SCAN+rVV10": {"+3/+1": 3.71}, "PBEsol": {"+3/+1": 3.22}, "HSE06": {"+3/+1": 4.38}, "DD-PBE0": {"+3/+1": 5.14}}, "methods_agree_on": {"the_stablest_charge": true, "the_sign_from_its_crystal": true, "the_sign_from_the_free_atom": true}, "by_charge": {"+1": {"mean_from_its_crystal_eV": {"r²SCAN": -2.19, "r²SCAN+rVV10": -2.51, "PBEsol": -2.26}, "mean_from_the_free_atom_eV": {"r²SCAN": -6.11, "r²SCAN+rVV10": -6.73, "PBEsol": -7.01, "HSE06": -6.03, "DD-PBE0": -6.19}, "r²SCAN_lowest_sites": {"cell 1": {"from_its_crystal_eV": -2.18, "charge_correction_in_that_eV": 0.18, "film's_bonds_changed": {"broken": {"La–O": 13, "Si–O": 1}, "made": {"La–O": 13}}, "neighbours_Å": "O 2.35, O 2.36, O 2.37, O 2.40, O 2.54, O 2.63, O 3.15", "guest's_Bader_charge_e": 2.18, "cell's_moment_μB": 0, "highest_filled_level": {"over_the_film's_valence_edge_eV": 1.62, "share_on_the_guest": 0.03}, "atoms_within_3.6_Å_of_the_guest_xyz": "O 0.51 -0.45 -2.25; O 1.20 -1.92 0.65; O -0.34 2.34 0.16; O 1.86 0.63 1.38; O -1.63 0.18 1.95; O -2.60 0.08 -0.37; Si 1.19 1.00 -2.73; O -0.81 -2.99 -0.59; Si -2.98 -0.25 1.20; Si 0.31 -3.29 0.55; Si 3.40 0.60 0.85; O 3.54 -0.08 -0.61"}, "cell 2": {"from_its_crystal_eV": -2.2, "charge_correction_in_that_eV": 0.14, "film's_bonds_changed": {"broken": {"La–O": 2, "Si–O": 1}, "made": {"La–O": 3}}, "neighbours_Å": "O 2.24, O 2.37, O 2.39, O 2.49, O 2.60, O 2.61, O 2.99, O 3.08", "guest's_Bader_charge_e": 2.16, "cell's_moment_μB": 0, "atoms_within_3.6_Å_of_the_guest_xyz": "O -1.31 -0.05 -1.81; O -0.58 -1.86 1.34; O 0.21 1.27 2.02; O -2.27 0.51 0.88; O 1.96 -1.23 1.18; O 2.02 0.46 -1.59; O -1.03 2.77 -0.48; O 0.19 -2.81 -1.25; Si 0.87 -2.08 2.14; O 2.39 1.99 0.92; Si 1.63 1.93 2.35; La 1.38 3.02 -1.08"}}}, "+2": {"mean_from_its_crystal_eV": {"r²SCAN": -3.17, "r²SCAN+rVV10": -3.54, "PBEsol": -2.84}, "mean_from_the_free_atom_eV": {"r²SCAN": -7.09, "r²SCAN+rVV10": -7.76, "PBEsol": -7.58, "HSE06": -6.85, "DD-PBE0": -7.1}, "r²SCAN_lowest_sites": {"cell 1": {"from_its_crystal_eV": -3.39, "charge_correction_in_that_eV": 0.42, "film's_bonds_changed": {"broken": {"La–O": 15, "Si–O": 1}, "made": {"La–O": 19, "Si–O": 1}}, "neighbours_Å": "O 2.23, O 2.54, O 2.55, O 2.62, O 2.64, O 2.67, O 2.83", "guest's_Bader_charge_e": 2.0, "cell's_moment_μB": 1.0, "guest's_Hirshfeld_moment_μB": 0.27, "atoms_within_3.6_Å_of_the_guest_xyz": "O 1.82 -0.20 1.27; O 1.64 -0.92 -1.70; O -1.28 0.17 2.20; O -0.08 0.91 -2.45; O -2.37 -0.98 -0.62; O -0.61 -2.54 0.54; O -2.13 1.83 -0.32; Si 1.09 -0.09 -2.97; Si -2.17 -2.42 0.14; O 2.31 2.21 -1.30"}, "cell 2": {"from_its_crystal_eV": -2.94, "charge_correction_in_that_eV": 0.61, "film's_bonds_changed": {"broken": {"La–O": 14}, "made": {"La–O": 14}}, "neighbours_Å": "O 2.19, O 2.41, O 2.50, O 2.57, O 2.62, O 2.68, O 2.87, O 2.97", "guest's_Bader_charge_e": 2.18, "cell's_moment_μB": 1.0, "guest's_Hirshfeld_moment_μB": 0.01, "atoms_within_3.6_Å_of_the_guest_xyz": "O -0.57 1.22 1.72; O -1.17 1.73 -1.19; O 1.87 1.56 -0.58; O 1.38 -2.15 0.21; O -1.14 -2.28 0.62; O -0.30 -0.91 -2.50; O 2.30 0.43 1.67; O -2.87 -0.60 -0.46; Si 0.25 -3.09 0.92; Si 3.07 0.96 0.36; Si -2.80 -1.99 0.41"}}}, "+3": {"mean_from_its_crystal_eV": {"r²SCAN": -4.83, "r²SCAN+rVV10": -5.2, "PBEsol": -4.5}, "mean_from_the_free_atom_eV": {"r²SCAN": -8.76, "r²SCAN+rVV10": -9.42, "PBEsol": -9.25, "HSE06": -8.78, "DD-PBE0": -9.14}, "r²SCAN_lowest_sites": {"cell 1": {"from_its_crystal_eV": -4.9, "charge_correction_in_that_eV": 1.03, "film's_bonds_changed": {"broken": {"La–O": 17, "Si–O": 1}, "made": {"La–O": 19, "Si–O": 1}}, "neighbours_Å": "O 2.23, O 2.46, O 2.47, O 2.57, O 2.59, O 2.60, O 2.90", "guest's_Bader_charge_e": 2.2, "cell's_moment_μB": 0, "atoms_within_3.6_Å_of_the_guest_xyz": "O 1.78 0.24 1.31; O -0.63 -2.32 0.52; O 1.61 -0.78 -1.70; O -1.24 0.40 2.22; O -2.39 -0.79 -0.61; O -0.08 1.09 -2.36; O -2.02 2.08 -0.16; Si 1.10 0.13 -2.93; Si -2.21 -2.22 0.16"}, "cell 2": {"from_its_crystal_eV": -4.77, "charge_correction_in_that_eV": 0.81, "film's_bonds_changed": {"broken": {"La–O": 19}, "made": {"La–O": 23}}, "neighbours_Å": "O 2.30, O 2.41, O 2.44, O 2.45, O 2.50, O 2.66, O 2.71", "guest's_Bader_charge_e": 2.24, "cell's_moment_μB": 0, "atoms_within_3.6_Å_of_the_guest_xyz": "O 1.89 0.60 1.16; O 1.66 -1.02 -1.42; O -2.19 -1.07 -0.06; O 0.26 -2.06 1.30; O -0.44 2.30 -0.87; O -0.48 0.68 2.53; O -1.32 -0.24 -2.36; Si -2.44 -1.18 -1.65; O 1.27 1.70 -2.88; La 1.34 -0.91 3.20; Si 0.38 2.85 -2.16"}}}}, "charges_with_no_value": {"0": "In r²SCAN an electron lies in the film, away from the guest, in most or all of the cells."}, "doubts": ["Some of these results are doubtful; see the notes after them."], "notes_on_the_results": {"doubts": ["At charge +2 in cell 2, in r²SCAN, r²SCAN+rVV10, PBEsol, HSE06 and DD-PBE0, an electron lies in the film, away from the guest."]}, "run_times": ["the guest's starting places, by geometry alone, 2 runs: 19 s each on 4 vCPUs (Intel Xeon).", "relaxations with a learned potential, and not DFT, 16 runs (111 atoms): 5 to 44 s each on one shared H100.", "relaxations at each charge, in r²SCAN at the searches' cutoff, in our DFT code, 2 runs (111 atoms): 2,032 to 2,494 s each on 16 vCPUs (Intel Xeon).", "relaxations at each charge, in r²SCAN at the searches' cutoff, in our DFT code, 6 runs (111 atoms): 352 to 1,203 s each on 4 vCPUs (AMD EPYC 9755).", "single points in r²SCAN, then r²SCAN+rVV10, then PBEsol, with the search for lower states, in our DFT code, 8 runs (110 to 111 atoms): 92 to 800 s each on 8 vCPUs (AMD EPYC, AMD EPYC 9755, Intel Xeon).", "single points in HSE06, then DD-PBE0, with the search for lower states, in our DFT code, 2 runs (110 atoms): 14 to 22 s each on one H200.", "relaxations of the film with the guest taken out, in r²SCAN at the searches' cutoff, in our DFT code, 2 runs (110 atoms): 397 to 532 s each on 4 vCPUs (AMD EPYC 9755).", "single points in r²SCAN, with the search for lower states, in our DFT code, 2 runs (110 atoms): 136 to 269 s each on 8 vCPUs (AMD EPYC 9755, Intel Xeon 6975P-C).", "single points in HSE06, then DD-PBE0, with the search for lower states, in our DFT code, 6 runs (111 atoms): 19 to 39 s each on one H100.", "the free atom in r²SCAN, in our DFT code (1 atoms): 119 s on 8 vCPUs (AMD EPYC).", "the free atom in r²SCAN+rVV10, in our DFT code (1 atoms): 150 s on 8 vCPUs (AMD EPYC).", "the free atom in PBEsol, in our DFT code (1 atoms): 238 s on 8 vCPUs (AMD EPYC).", "the free atom in HSE06, in our DFT code (1 atoms): 66 s on 8 vCPUs (AMD EPYC).", "the free atom in DD-PBE0, in our DFT code (1 atoms): 221 s on 8 vCPUs (AMD EPYC).", "the guest's own crystal, relaxed in r²SCAN, in our DFT code (1 atoms): 37 s on 8 vCPUs (AMD EPYC).", "the guest's own crystal, relaxed in r²SCAN+rVV10, in our DFT code (1 atoms): 22 s on 8 vCPUs (AMD EPYC).", "the guest's own crystal, relaxed in PBEsol, in our DFT code (1 atoms): 11 s on 8 vCPUs (AMD EPYC)."]}